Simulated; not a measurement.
{"property": "capture of carriers at a defect's level", "host": "zinc-blende GaAs", "formula": "GaAs", "space_group": "F-43m", "defect": "a vacancy of Ga next to an interstitial H", "symbol": "v_Ga–H_i", "level": "(-1/-2)", "series": ["Capture at the levels of v_Ga–H_i in zinc-blende GaAs", "Capture at the (-1/-2) level of v_Ga in zinc-blende GaAs, alone and with a neighbouring defect", "Capture at the (-1/-2) level of H_i in zinc-blende GaAs, alone and with a neighbouring defect"], "method": "Every value is calculated by DFT, and not measured, in our plane-wave PAW DFT code. Each is under its method's name: the screened hybrid HSE06; DD-r²SCAN, which is r²SCAN with a share of 1/ε∞ = 0.086 of unscreened exact exchange; the middle-range hybrid HISS; or plain r²SCAN, whose gap is too narrow. The cell has 216 sites, on r²SCAN's lattice, with one mean-value k-point and smooth cutoffs centred on 480 eV (HSE06 and HISS) and 510 eV (DD-r²SCAN and r²SCAN). The defect's runs and the band edges take large frozen cores for As. Each charge's start came from a search of many sites, shapes and spins in r²SCAN and HSE06, on an earlier build. HSE06 relaxed those starts. To find two states that a downhill path joins, one charge's structure is then given the other charge and relaxed. Each method relaxed both states at those spins, and followed each along the line through the minima, with closed shells kept unpolarised. Lower electronic states were searched for at both minima's structures, and not at the other points. The points take a looser SCF tolerance than the default, which moved a test's energy by under 0.2 meV. Where the carrier leaves its orbital on the defect, the difference of the two curves is extended as a straight line. Levels have Kumagai and Oba's correction (Phys. Rev. B 89, 195205), and count from that method's own band edges. The ions beyond the cell are added, as a second vibration that a point charge displaces, to the relaxation energies, Huang–Rhys factors, light, barriers and cross-sections. Cross-sections follow Alkauskas, Yan and Van de Walle (Phys. Rev. B 90, 075202), on each method's anharmonic curves. All take HSE06's electron–phonon coupling with the bands within 26 meV of the edge, uncorrected for the cell's charge, and a point charge's Sommerfeld factor at HSE06's harmonic mean mass. That analysis is by our own code. There is no spin–orbit coupling, dispersion term, vibrational entropy or narrowing of the gap by vibrations.", "lab_check": {"result": "This kind missed most of the marks that were set before it was compared with measurements. Only its levels passed. The figures are HSE06's, mostly for Si, Ge and GaN, and no gate oxide or silicon nitride was checked.", "levels": "Passed in HSE06 and DD-r²SCAN, and missed in the other two. 55 of 57 were found, and missed by 0.13 eV on average (10% of the gap), and by up to 0.67. DD-r²SCAN's missed by 0.13, HISS's by 0.18 and r²SCAN's by 0.28. Differences within a host missed by 0.14 eV, which is 90% of their mean size, though those over 0.2 eV had the right sign in 93% of pairs. The only three in oxides (Ga₂O₃ and ZnO) were all about 0.4 eV too shallow (34 to 71% of their depth). HSE06's gaps of GaN and AlN are 8% too narrow, and the other hybrids' 5 to 16% too wide. Oxides' gaps may be further off.", "light": "Missed. All 16 energies were too low, by 0.45 eV on average (17%; DD-r²SCAN's missed by 12% and HISS's by 11%) and by up to 1.3 in ZnO, though changes over 0.2 eV within a host all had the right sign. Ten widths in GaN were within 11% on average, but their order was unreliable."}, "known_error": "A random sample, of 69 levels of 25 defects, was repeated in HSE06 in a cell about twice as large, at one k-point. In gaps over 2 eV the levels moved by 0.3% of the gap on average, the relaxation energies by 1.5% of their mean and the barriers by 5% of theirs. In narrower gaps those were 1.3%, 7% and 27%, the last mostly in a few cases. Cross-sections typically moved under twofold, but at worst by over 10⁵ (in Ge). By the later, fuller set of those repeats, about one in nine distances between the minima, and one in seven Huang–Rhys factors, moved by 10% or more. Searching 26 crossings in all coordinates changed their barriers by about 20% of their mean, and lowered 5 by over 0.1 eV. In a small cell, VASP's HSE06 repeated 172 sums of the two relaxation energies to 0.3% of their mean in the wider gaps, and to 0.5% in the narrower. In one more it ended in another electronic state, and was 55% higher. A barrier that rests on an extended curve is rough. Searching 61 defects again, with three times the random moves, found a lower state at 7 of their 183 stable charges (4%).", "definitions": "Q is the mass-weighted distance along the straight line from the higher charge's minimum (x = 0) to the lower's (x = 1). A charge's relaxation energy is its energy at the other's structure above its own minimum. Its phonon energy is from the cell's curvature along Q about that minimum, and its Huang–Rhys factor counts the phonons in its relaxation. A barrier on the curves is the least classical energy at which the two states meet, with the carrier at its band's edge. Tunnelling or a crossing off the line can make a real activation energy far lower, and a repulsive centre's field adds to it. Marcus's is (released − λ)²/4λ, for the mean relaxation energy λ, where the two are within twofold. A capture is inverted if it releases more than the final charge's relaxation energy. Light's energies are vertical ones, between the level and that band's edge. They're given where they lie in the gap and both charges keep the carrier on the defect, and don't show that it glows. A width is at half height, for a Gaussian. It takes one vibration along the line for all those in the cell, and so is narrower than they would give wherever soft and stiff ones both take part. A cross-section is for direct capture by many phonons alone, into one final structure, and is the coefficient over √(3kT/m), with the density-of-states mass. It leaves out capture through excited or hydrogen-like states, other vibrations, Auger capture and light, so a real one can be far larger. The carrier is taken to be in its band, though many oxides trap holes by themselves. A host's atom between the sites, with an empty site beside it, has sometimes just swung aside by about 1 Å, with its bonds whole. A small v is a vacancy.", "band_gap_eV": {"HISS": 1.72}, "level_above_valence_band_eV": {"HISS": 0.66}, "longest_move_of_an_atom_Å": {"HISS": 0.32}, "part_of_each_relaxation_energy_from_ions_beyond_the_cell_eV": 0.01, "states": [{"charge": -1, "net_spin_μB": 1, "relaxation_energy_eV": {"HISS": 0.23}, "phonon_energy_meV": {"HISS": 13}, "Huang_Rhys_factor": {"HISS": 17.0}}, {"charge": -2, "net_spin_μB": 0, "relaxation_energy_eV": {"HISS": 0.38}, "phonon_energy_meV": {"HISS": 14}, "Huang_Rhys_factor": {"HISS": 26.0}}], "electron_capture": {"reaction": "v_Ga–H_i(-1) + e⁻ → v_Ga–H_i(-2)", "centre": "repulsive", "energy_released_eV": {"HISS": 1.06}, "emitted_light_eV": {"HISS": 0.68}, "its_width_at_0_K_eV": {"HISS": 0.18}, "absorbed_light_that_frees_the_carrier_eV": {"HISS": 1.29}}, "hole_capture": {"reaction": "v_Ga–H_i(-2) + h⁺ → v_Ga–H_i(-1)", "centre": "attractive", "energy_released_eV": {"HISS": 0.66}, "emitted_light_eV": {"HISS": 0.43}, "absorbed_light_that_frees_the_carrier_eV": {"HISS": 1.04}, "its_range_among_the_hybrids_in_decades": 1.4}, "agreement_between_methods": {"the_level_lies": {"in the gap's lower half": "HSE06, DD-r²SCAN, HISS and r²SCAN"}, "the_electron's_capture_is": {"inverted": "HSE06, DD-r²SCAN, HISS and r²SCAN"}, "the_hole's_capture_is": {"inverted": "HSE06, DD-r²SCAN, HISS and r²SCAN"}, "range_of_λ_among_the_hybrids_as_percent_of_its_mean": 99}, "host_crystal": {"primitive_cell_Å": ["2.8340 -2.8341 0.0000", "-2.8340 0.0000 -2.8340", "2.8340 2.8341 0.0000"], "supercell_matrix": [[3, 6, 3], [3, 0, 3], [3, 0, -3]], "nearest_image_Å": 17}, "run_times": ["HSE06 relaxation and search for lower electronic states in our DFT code, 3 runs (216 atoms): 40 to 75 s each on one H100.", "HSE06 in our DFT code: both charges' relaxations, the points of both curves, and the searches for lower electronic states (216 atoms): 433 s on one H100.", "HSE06 relaxation of the perfect supercell, and band edges in the primitive cell, in our DFT code (216 atoms): 14 s on one H200.", "HSE06 electron–phonon couplings with the band edges in our DFT code (216 atoms): 575 s on one H100.", "DD-r²SCAN in our DFT code: both charges' relaxations, the points of both curves, and the searches for lower electronic states (216 atoms): 581 s on one H100.", "DD-r²SCAN relaxation of the perfect supercell, and band edges in the primitive cell, in our DFT code (216 atoms): 17 s on one H100.", "HISS in our DFT code: both charges' relaxations, the points of both curves, and the searches for lower electronic states (216 atoms): 526 s on one H100.", "HISS relaxation of the perfect supercell, and band edges in the primitive cell, in our DFT code (216 atoms): 37 s on one H100.", "r²SCAN in our DFT code: both charges' relaxations, the points of both curves, and the searches for lower electronic states (216 atoms): 2,789 s on 32 vCPUs (AMD EPYC 9755).", "r²SCAN relaxation of the perfect supercell, and band edges in the primitive cell, in our DFT code (216 atoms): 69 s on 32 vCPUs (AMD EPYC 9755)."]}